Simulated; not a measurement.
{"formula": "Tl2ScInO6", "space_group": "R3", "property": "relaxed structure and formation energy", "method": {"name": "r²SCAN", "program": "our DFT code", "known_error": "On oxides and halides in our tests, it missed measured formation enthalpies by 0.07 eV per atom and volumes by 1% on average. Its competing phases and elements may have used any of our builds. Put on one zero, their energies agreed within 0.13 meV per atom in nine of ten, but about one magnetic run in fifty ended in another state."}, "notes": ["A learned potential took the relaxation's first steps, and DFT finished it. No distortion of lower symmetry was looked for, except any that an order of spins or orbitals brings, so the crystal may be unstable against one.", "The values with spin–orbit coupling rest on a further run, with no atom moved. All the others leave it out. In our tests on six compounds, our DFT code and VASP differed by 0.01 eV per atom on average in the coupling's effect on the formation energy.", "The hull is built from a list of measured and predicted phases of these elements, in the same method. Most of those were relaxed by a learned potential and then loosely by DFT, which in a few left the potential's cell as it was.", "In our tests the cohesive energies of 22 transition metals missed by 0.4 eV per atom on average, and a compound carries its elements' errors in proportion.", "Without spin–orbit coupling, which lowers free atoms of Tl, Pb, Bi and Po, the cohesive energy is too high.", "A label such as Tl1 counts that element's sites, in the structure's order.", "Our list of phases has no other structure of this formula, so none was compared.", "The gap of an oxide of Zn, Cd, In or tetravalent Sn in r²SCAN is often half the real one."], "values": {"formation_energy_eV_per_atom": -1.784, "energy_above_hull_meV_per_atom": 35, "cohesive_energy_eV_per_atom": 4.55, "band_gap_eV": 1.28, "gap_is_direct": false, "least_direct_gap_eV": 1.3, "density_g_per_cm3": 8.38, "volume_Å3_per_atom": 13.16, "magnetic_order": "none", "formation_energy_with_spin_orbit_eV_per_atom": -1.765, "band_gap_with_spin_orbit_eV": 1.26, "least_direct_gap_with_spin_orbit_eV": 1.26, "dimensions_of_bonding": 3, "is_polar": true, "nearest_neighbours_Å": {"Sc–O": 2.08, "In–O": 2.14, "Tl–O": 2.19}, "neighbours": {"Tl1": "6 O (3 at 2.20 and 3 at 2.43 Å)", "Tl2": "6 O (3 at 2.19 and 3 at 2.45 Å)", "Sc": "6 O (3 at 2.08 and 3 at 2.17 Å) [ScO₆ octahedron, angles 81 to 100°]", "In": "6 O (3 at 2.14 and 3 at 2.22 Å) [InO₆ octahedron, angles 82 to 100°]", "O1": "1 Sc at 2.08 Å, 2 Tl at 2.20 and 2.45 Å and 1 In at 2.22 Å", "O2": "1 In at 2.14 Å, 1 Sc at 2.17 Å and 2 Tl at 2.19 and 2.43 Å"}, "shortest_distances_of_other_pairs_Å": {"Tl–Sc": 3.22, "Tl–In": 3.23}, "lowest_mixture_of_other_formulas": [{"formula": "Tl2O3", "space_group": "Ia-3", "share_of_atoms": 0.5, "formation_energy_eV_per_atom": -0.783, "structure_is_from": "the Materials Project"}, {"formula": "In2O3", "space_group": "Ia-3", "share_of_atoms": 0.25, "formation_energy_eV_per_atom": -1.851, "structure_is_from": "the Materials Project"}, {"formula": "Sc2O3", "space_group": "Ia-3", "share_of_atoms": 0.25, "formation_energy_eV_per_atom": -3.857, "structure_is_from": "the Materials Project"}], "energy_above_that_mixture_meV_per_atom": 35}, "structure": {"cell": {"a": 5.589, "c": 14.6}, "sites": [["Tl", "3a", 0, 0, 0], ["Tl", "3a", 0, 0, 0.4992], ["Sc", "3a", 0, 0, 0.2207], ["In", "3a", 0, 0, 0.7206], ["O", "9b", 0.0497, 0.3509, 0.288], ["O", "9b", 0.0549, 0.693, 0.7895]], "relaxed_in": "r²SCAN", "before_relaxation": {"source": "a calculated one from the Alexandria database", "space_group": "R3", "cell": {"a": 5.652, "c": 14.84}, "sites": [["Tl", "3a", 0, 0, 0], ["Tl", "3a", 0, 0, 0.499], ["Sc", "3a", 0, 0, 0.2196], ["In", "3a", 0, 0, 0.7192], ["O", "9b", 0.0496, 0.3495, 0.2865], ["O", "9b", 0.0557, 0.6934, 0.7884]]}}, "notes_on_the_results": {"notes": ["Through its 6 O, Tl1 shares a face with 1 Sc, edges with 3 In, and corners with 6 Tl (Tl–O–Tl 121 to 122°) and 3 Sc. Through its 6 O, Tl2 shares a face with 1 In, edges with 3 Sc, and corners with 6 Tl (Tl–O–Tl 121 to 122°) and 3 In. Through its 6 O, Sc shares a face with 1 Tl, edges with 3 Tl, and corners with 3 Tl and 6 In. Through its 6 O, In shares a face with 1 Tl, edges with 3 Tl, and corners with 3 Tl and 6 Sc.", "The formation energy is relative to hcp Tl, hcp Sc (ferromagnetic in r²SCAN, unlike the real metal; the moments lower that metal by about 40 meV per Sc atom), tetragonal In and O₂ molecules.", "No moments survive from a start with parallel spins.", "The band gap is indirect, from a point near k = (0, 0, 0.43) to Γ. At their nearest, the two edges' k-points lie 0.18 Å⁻¹ apart. The least direct gap lies at Γ. Here k is in the reciprocal axes of the conventional cell."]}, "run_times": {"relaxation_and_ground_state": ["The learned potential PET-MAD, first guess at the structure, which DFT may not use (10 atoms): 11 s on 4 vCPUs (Intel Xeon).", "Our DFT code, r²SCAN single point, 3 runs (10 atoms): from 7 s (4×4×4 k-mesh) to 15 s (7×7×7 k-mesh) on 4 vCPUs (Intel Xeon), summing to 30 s.", "Our DFT code, r²SCAN relaxation (10 atoms, 4×4×4 k-mesh, 5 steps): 11 s on 4 vCPUs (Intel Xeon).", "Our DFT code, r²SCAN single point with band energies, 4 runs (10 atoms, 4×4×4 k-mesh): from 9 s (bands at 7 k-points) to 14 s (bands at 89 k-points) on 4 vCPUs (Intel Xeon), summing to 44 s.", "Our DFT code, r²SCAN+SOC single point with band energies (10 atoms, 4×4×4 k-mesh, bands at 10 k-points): 8 s on 16 vCPUs (Intel Xeon).", "Together these used 8.5 vCPU-minutes."]}}